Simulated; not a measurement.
{"formula": "AgCrS2", "space_group": "R-3m", "property": "altermagnetism and spin splitting", "method": {"name": "r²SCAN", "program": "dft", "known_error": "Its classing of a given order agreed with a second analysis for all 137 antiferromagnets in our tests, so it is as sure as the calculated order and structure."}, "notes": ["The remaining notes are on the crystal's structure and ground state.", "r²SCAN can choose the wrong magnetic order, or give one to a crystal that really has none."], "caution": "The crystal's structure or ground state is in some doubt; see the notes after the results.", "values": {"is_altermagnet": false, "largest_spin_moment_within_a_sphere_μB": 2.75}, "measured": ["Measured on AgCrS2 (R3m): ordered moment 2.66 μB (for Cr, at 1.5 K, by neutron diffraction, on a powder).", "Measured on AgCrS2 (R3m): ordered moment 2.66 μB (for Cr, 1.5 K, neutron powder diffraction)."], "structure": {"cell": {"a": 3.528, "c": 21.802}, "sites": [["Ag", "3a", 0, 0, 0], ["Cr", "3b", 0, 0, 0.5], ["S", "6c", 0, 0, 0.1083]], "relaxed_in": "r²SCAN", "starting_structure": "a calculated one from the Alexandria database"}, "ground_state": {"method": "r²SCAN", "program": "dft", "energy_above_hull_meV_per_atom": 0, "magnetic_order": "antiferromagnetic"}, "notes_on_the_results": {"notes": ["In the calculated order, spins are parallel out to 7.06 Å, and opposed in all of the Cr–Cr pairs at 7.55 Å and in all at 8.33 Å. The real crystal's pattern can be another.", "It isn't an altermagnet, since a translation takes one spin's atoms to the other's, which makes the two spins' bands the same at every k-point. None of the orders that were searched is one.", "The remaining notes are on the crystal's structure and ground state.", "Without a U, the gap in r²SCAN of a compound with moments on an open d shell can be several times too narrow."]}}